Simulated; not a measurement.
{"material": "amorphous Hf₀.₈Mg₀.₂O₁.₈ on 4H-SiC", "family": "amorphous insulators on GaN and silicon carbide", "design": {"channel": "4H-SiC", "host": "Hf", "guest": "Mg", "share": 0.2, "nitrogen": 0}, "what": "one periodic stack of partly crystallised Hf₀.₈Mg₀.₂O₁.₈ and 4H-SiC(0001), with two interfaces", "formula": "Hf28Mg7C120H24O75Si120", "method": "Quenched from the melt with the learned potential PET-MAD, and partly relaxed in r²SCAN with the channel's inner planes held. The barriers use this stack's line-up, HSE06 edges for the channel, and dielectric-dependent PBE0 edges for the vibrating glass. The channel is two mirrored halves, whose backs are capped with hydrogen and face each other across a gap.", "check_against_measurements": {"summary": "Barriers for holes were compared with 18 photoemission values from three groups, mostly of simple oxides on GaN. A change of insulator within one group's values was 0.63 eV off, against 1.03 eV for predicting no change, but among the metal oxides alone it was hardly better than predicting no change. Barriers for electrons failed the same check (1.6 eV off, no better than no change), and oxynitrides, the interface's own dipole and the other properties are unchecked.", "properties": {"barrier for holes": {"bar": "missed, with an error in a change of 0.63 eV, where 0.5 was allowed and predicting no change gives 1.03", "least_change_taken_as_resolved": "0.65 eV"}}, "failed": {"barrier for electrons": "an error in a change of 1.63 eV, against a bar of 0.50 and 1.60 for predicting no change"}}, "known_limit": "Against 12 measured cases on GaN and SiC, ten of this method's conduction edges were within about 0.8 eV, as often high as low. MgO's was about 3 eV too low, and that of an oxide of Al and Ti 1.5 eV too high. So a change in the barrier for electrons between insulators was no better than predicting none.", "caveats": ["By our own rule, a cell is partly crystallised if its cations' strongest Bragg peak is over half a perfect crystal's. Glassy ones have 0.15 to 0.4 of it, and some lie between.", "The hybrid's gaps of these glasses can miss those of real films by about 2 eV either way. Silica's is 9.9 eV against a measured 8.9 (Afanas'ev and Stesmans, 2000), and MgO's barriers on GaN are 2.3 eV for holes and 0.1 for electrons, against a measured 1.2 and 2.8 (Supardan and colleagues, 2019)."], "against_photoemission": "This very pair wasn't compared. In the check's HfO₂ on 4H-SiC, the insulator's conduction edge over the channel's valence edge is 0.23 eV above one group's measured value, and the barrier for holes is 0.57 eV above one group's measured value. This design may miss by another amount.", "quench_ps": 13.8, "partly_crystallised": true, "strongest_bragg_peak_of_the_cations": 0.746, "barriers_ev": {"electrons": 1.006, "holes": 2.045}, "r2scan_gap_at_one_k_point_ev": 1.226, "largest_force_left_ev_angstrom": 0.092, "structure_from_learned_potential": {"lattice_angstrom": [[9.228, 5.328, 0.0], [-9.228, 5.328, 0.0], [0.0, 0.0, 43.552]], "sites_fractional": [["Si", 0.993, 0.4943, 0.6305], ["Si", 0.1592, 0.8257, 0.6321], ["Si", 0.9959, 0.0001, 0.6301], ["Si", 0.1639, 0.3358, 0.6305], ["Si", 0.3359, 0.6707, 0.6308], ["Si", 0.3297, 0.1653, 0.6301], ["Si", 0.4993, 0.5039, 0.629], ["Si", 0.6662, 0.8359, 0.6289], ["Si", 0.498, 0.9991, 0.6294], ["Si", 0.6622, 0.3329, 0.63], ["Si", 0.8335, 0.6692, 0.6296], ["Si", 0.831, 0.1646, 0.6277], ["C", 0.1639, 0.6626, 0.6166], ["C", 0.3278, 0.9963, 0.6167], ["C", 0.1638, 0.1672, 0.6161], ["C", 0.332, 0.5023, 0.6156], ["C", 0.4994, 0.8339, 0.6146], ["C", 0.497, 0.3337, 0.6153], ["C", 0.6669, 0.6688, 0.6152], ["C", 0.8317, 0.9992, 0.614], ["C", 0.6637, 0.1675, 0.6149], ["C", 0.8299, 0.5, 0.6156], ["C", 0.9993, 0.8346, 0.6155], ["C", 0.9975, 0.333, 0.6147], ["Si", 0.1662, 0.6658, 0.5724], ["Si", 0.3317, 0.9989, 0.5724], ["Si", 0.166, 0.1667, 0.5721], ["Si", 0.3329, 0.5005, 0.5719], ["Si", 0.4997, 0.8332, 0.5714], ["Si", 0.4995, 0.3333, 0.5717], ["Si", 0.6669, 0.6671, 0.5716], ["Si", 0.8331, 0.9996, 0.5711], ["Si", 0.666, 0.167, 0.5715], ["Si", 0.8328, 0.5, 0.5718], ["Si", 0.0003, 0.8337, 0.5719], ["Si", 1.0, 0.3338, 0.5715], ["C", 0.1667, 0.5, 0.5571], ["C", 0.3333, 0.8333, 0.5571], ["C", 0.1667, 1.0, 0.5571], ["C", 0.3333, 0.3333, 0.5571], ["C", 0.5, 0.6667, 0.5571], ["C", 0.5, 0.1667, 0.5571], ["C", 0.6667, 0.5, 0.5571], ["C", 0.8333, 0.8333, 0.5571], ["C", 0.6667, 1.0, 0.5571], ["C", 0.8333, 0.3333, 0.5571], ["C", 0.0, 0.6667, 0.5571], ["C", 0.0, 0.1667, 0.5571], ["Si", 0.1667, 0.5, 0.5136], ["Si", 0.3333, 0.8333, 0.5136], ["Si", 0.1667, 1.0, 0.5136], ["Si", 0.3333, 0.3333, 0.5136], ["Si", 0.5, 0.6667, 0.5136], ["Si", 0.5, 0.1667, 0.5136], ["Si", 0.6667, 0.5, 0.5136], ["Si", 0.8333, 0.8333, 0.5136], ["Si", 0.6667, 1.0, 0.5136], ["Si", 0.8333, 0.3333, 0.5136], ["Si", 0.0, 0.6667, 0.5136], ["Si", 0.0, 0.1667, 0.5136], ["C", 0.1667, 0.6667, 0.4991], ["C", 0.3333, 0.0, 0.4991], ["C", 0.1667, 0.1667, 0.4991], ["C", 0.3333, 0.5, 0.4991], ["C", 0.5, 0.8333, 0.4991], ["C", 0.5, 0.3333, 0.4991], ["C", 0.6667, 0.6667, 0.4991], ["C", 0.8333, 0.0, 0.4991], ["C", 0.6667, 0.1667, 0.4991], ["C", 0.8333, 0.5, 0.4991], ["C", 0.0, 0.8333, 0.4991], ["C", 0.0, 0.3333, 0.4991], ["Si", 0.1667, 0.6667, 0.4558], ["Si", 0.3333, 0.0, 0.4558], ["Si", 0.1667, 0.1667, 0.4558], ["Si", 0.3333, 0.5, 0.4558], ["Si", 0.5, 0.8333, 0.4558], ["Si", 0.5, 0.3333, 0.4558], ["Si", 0.6667, 0.6667, 0.4558], ["Si", 0.8333, 0.0, 0.4558], ["Si", 0.6667, 0.1667, 0.4558], ["Si", 0.8333, 0.5, 0.4558], ["Si", 0.0, 0.8333, 0.4558], ["Si", 0.0, 0.3333, 0.4558], ["C", 1.0, 0.5, 0.4415], ["C", 0.1667, 0.8333, 0.4415], ["C", 0.0, 0.0, 0.4415], ["C", 0.1667, 0.3333, 0.4415], ["C", 0.3333, 0.6667, 0.4415], ["C", 0.3333, 0.1667, 0.4415], ["C", 0.5, 0.5, 0.4415], ["C", 0.6667, 0.8333, 0.4415], ["C", 0.5, 1.0, 0.4415], ["C", 0.6667, 0.3333, 0.4415], ["C", 0.8333, 0.6667, 0.4415], ["C", 0.8333, 0.1667, 0.4415], ["Si", 1.0, 0.5, 0.398], ["Si", 0.1667, 0.8333, 0.398], ["Si", 0.0, 0.0, 0.398], ["Si", 0.1667, 0.3333, 0.398], ["Si", 0.3333, 0.6667, 0.398], ["Si", 0.3333, 0.1667, 0.398], ["Si", 0.5, 0.5, 0.398], ["Si", 0.6667, 0.8333, 0.398], ["Si", 0.5, 1.0, 0.398], ["Si", 0.6667, 0.3333, 0.398], ["Si", 0.8333, 0.6667, 0.398], ["Si", 0.8333, 0.1667, 0.398], ["C", 0.1667, 0.6667, 0.3835], ["C", 0.3333, 0.0, 0.3835], ["C", 0.1667, 0.1667, 0.3835], ["C", 0.3333, 0.5, 0.3835], ["C", 0.5, 0.8333, 0.3835], ["C", 0.5, 0.3333, 0.3835], ["C", 0.6667, 0.6667, 0.3835], ["C", 0.8333, 0.0, 0.3835], ["C", 0.6667, 0.1667, 0.3835], ["C", 0.8333, 0.5, 0.3835], ["C", 0.0, 0.8333, 0.3835], ["C", 0.0, 0.3333, 0.3835], ["H", 0.1667, 0.6667, 0.3589], ["H", 0.3333, 0.0, 0.3589], ["H", 0.1667, 0.1667, 0.3589], ["H", 0.3333, 0.5, 0.3589], ["H", 0.5, 0.8333, 0.3589], ["H", 0.5, 0.3333, 0.3589], ["H", 0.6667, 0.6667, 0.3589], ["H", 0.8333, 0.0, 0.3589], ["H", 0.6667, 0.1667, 0.3589], ["H", 0.8333, 0.5, 0.3589], ["H", 0.0, 0.8333, 0.3589], ["H", 0.0, 0.3333, 0.3589], ["Si", 0.0075, 0.5123, 0.9987], ["Si", 0.1695, 0.8409, 0.0006], ["Si", 0.0038, 0.008, 0.9978], ["Si", 0.172, 0.3429, 0.0008], ["Si", 0.3388, 0.674, 0.0012], ["Si", 0.3353, 0.1725, 0.001], ["Si", 0.5045, 0.5026, 0.9988], ["Si", 0.666, 0.8369, 0.9993], ["Si", 0.4968, 0.002, 0.9992], ["Si", 0.6708, 0.3409, 0.0006], ["Si", 0.8373, 0.6742, 0.9992], ["Si", 0.8351, 0.1709, 0.0079], ["C", 0.1708, 0.6736, 0.015], ["C", 0.3354, 0.0057, 0.015], ["C", 0.1675, 0.1728, 0.0141], ["C", 0.3387, 0.5058, 0.0147], ["C", 0.5035, 0.8406, 0.0148], ["C", 0.5027, 0.3369, 0.015], ["C", 0.6693, 0.6714, 0.0137], ["C", 0.8359, 0.0036, 0.0142], ["C", 0.6667, 0.1694, 0.0139], ["C", 0.839, 0.5076, 0.014], ["C", 0.0019, 0.8411, 0.014], ["C", 0.0019, 0.3407, 0.0139], ["Si", 0.167, 0.668, 0.0579], ["Si", 0.3335, 0.0005, 0.058], ["Si", 0.1669, 0.1673, 0.0576], ["Si", 0.335, 0.5009, 0.0578], ["Si", 0.5002, 0.8343, 0.0578], ["Si", 0.5003, 0.3344, 0.0579], ["Si", 0.6668, 0.667, 0.0573], ["Si", 0.8338, 0.9996, 0.0583], ["Si", 0.6656, 0.1666, 0.0584], ["Si", 0.8347, 0.5023, 0.0575], ["Si", 0.0003, 0.8347, 0.0574], ["Si", 0.0008, 0.3354, 0.0585], ["C", 0.1667, 0.5, 0.0721], ["C", 0.3333, 0.8333, 0.0721], ["C", 0.1667, 1.0, 0.0721], ["C", 0.3333, 0.3333, 0.0721], ["C", 0.5, 0.6667, 0.0721], ["C", 0.5, 0.1667, 0.0721], ["C", 0.6667, 0.5, 0.0721], ["C", 0.8333, 0.8333, 0.0721], ["C", 0.6667, 1.0, 0.0721], ["C", 0.8333, 0.3333, 0.0721], ["C", 0.0, 0.6667, 0.0721], ["C", 0.0, 0.1667, 0.0721], ["Si", 0.1667, 0.5, 0.1156], ["Si", 0.3333, 0.8333, 0.1156], ["Si", 0.1667, 1.0, 0.1156], ["Si", 0.3333, 0.3333, 0.1156], ["Si", 0.5, 0.6667, 0.1156], ["Si", 0.5, 0.1667, 0.1156], ["Si", 0.6667, 0.5, 0.1156], ["Si", 0.8333, 0.8333, 0.1156], ["Si", 0.6667, 1.0, 0.1156], ["Si", 0.8333, 0.3333, 0.1156], ["Si", 0.0, 0.6667, 0.1156], ["Si", 0.0, 0.1667, 0.1156], ["C", 0.1667, 0.6667, 0.1301], ["C", 0.3333, 0.0, 0.1301], ["C", 0.1667, 0.1667, 0.1301], ["C", 0.3333, 0.5, 0.1301], ["C", 0.5, 0.8333, 0.1301], ["C", 0.5, 0.3333, 0.1301], ["C", 0.6667, 0.6667, 0.1301], ["C", 0.8333, 0.0, 0.1301], ["C", 0.6667, 0.1667, 0.1301], ["C", 0.8333, 0.5, 0.1301], ["C", 0.0, 0.8333, 0.1301], ["C", 0.0, 0.3333, 0.1301], ["Si", 0.1667, 0.6667, 0.1735], ["Si", 0.3333, 0.0, 0.1735], ["Si", 0.1667, 0.1667, 0.1735], ["Si", 0.3333, 0.5, 0.1735], ["Si", 0.5, 0.8333, 0.1735], ["Si", 0.5, 0.3333, 0.1735], ["Si", 0.6667, 0.6667, 0.1735], ["Si", 0.8333, 0.0, 0.1735], ["Si", 0.6667, 0.1667, 0.1735], ["Si", 0.8333, 0.5, 0.1735], ["Si", 0.0, 0.8333, 0.1735], ["Si", 0.0, 0.3333, 0.1735], ["C", 1.0, 0.5, 0.1878], ["C", 0.1667, 0.8333, 0.1878], ["C", 0.0, 0.0, 0.1878], ["C", 0.1667, 0.3333, 0.1878], ["C", 0.3333, 0.6667, 0.1878], ["C", 0.3333, 0.1667, 0.1878], ["C", 0.5, 0.5, 0.1878], ["C", 0.6667, 0.8333, 0.1878], ["C", 0.5, 1.0, 0.1878], ["C", 0.6667, 0.3333, 0.1878], ["C", 0.8333, 0.6667, 0.1878], ["C", 0.8333, 0.1667, 0.1878], ["Si", 1.0, 0.5, 0.2313], ["Si", 0.1667, 0.8333, 0.2313], ["Si", 0.0, 0.0, 0.2313], ["Si", 0.1667, 0.3333, 0.2313], ["Si", 0.3333, 0.6667, 0.2313], ["Si", 0.3333, 0.1667, 0.2313], ["Si", 0.5, 0.5, 0.2313], ["Si", 0.6667, 0.8333, 0.2313], ["Si", 0.5, 1.0, 0.2313], ["Si", 0.6667, 0.3333, 0.2313], ["Si", 0.8333, 0.6667, 0.2313], ["Si", 0.8333, 0.1667, 0.2313], ["C", 0.1667, 0.6667, 0.2457], ["C", 0.3333, 0.0, 0.2457], ["C", 0.1667, 0.1667, 0.2457], ["C", 0.3333, 0.5, 0.2457], ["C", 0.5, 0.8333, 0.2457], ["C", 0.5, 0.3333, 0.2457], ["C", 0.6667, 0.6667, 0.2457], ["C", 0.8333, 0.0, 0.2457], ["C", 0.6667, 0.1667, 0.2457], ["C", 0.8333, 0.5, 0.2457], ["C", 0.0, 0.8333, 0.2457], ["C", 0.0, 0.3333, 0.2457], ["H", 0.1667, 0.6667, 0.2703], ["H", 0.3333, 0.0, 0.2703], ["H", 0.1667, 0.1667, 0.2703], ["H", 0.3333, 0.5, 0.2703], ["H", 0.5, 0.8333, 0.2703], ["H", 0.5, 0.3333, 0.2703], ["H", 0.6667, 0.6667, 0.2703], ["H", 0.8333, 0.0, 0.2703], ["H", 0.6667, 0.1667, 0.2703], ["H", 0.8333, 0.5, 0.2703], ["H", 0.0, 0.8333, 0.2703], ["H", 0.0, 0.3333, 0.2703], ["O", 0.1902, 0.6712, 0.8414], ["O", 0.6491, 0.3793, 0.849], ["O", 0.9519, 0.2556, 0.7201], ["Hf", 0.8291, 0.834, 0.6978], ["O", 0.2992, 0.9682, 0.8555], ["O", 0.8433, 0.6809, 0.6678], ["O", 0.9895, 0.9762, 0.7263], ["O", 0.1707, 0.8487, 0.9631], ["O", 0.6742, 0.6204, 0.7872], ["O", 0.6684, 0.8285, 0.724], ["Mg", 0.1025, 0.9455, 0.8735], ["Hf", 0.5523, 0.6918, 0.759], ["O", 0.1055, 0.7819, 0.732], ["O", 0.5281, 0.3406, 0.7846], ["Hf", 0.584, 0.935, 0.8124], ["O", 0.418, 0.5252, 0.8531], ["Hf", 0.49, 0.1009, 0.7476], ["Hf", 0.4678, 0.3456, 0.6926], ["O", 0.3376, 0.1763, 0.668], ["O", 0.698, 0.8736, 0.7851], ["O", 0.8938, 0.229, 0.8474], ["O", 0.564, 0.0748, 0.7855], ["Hf", 0.2994, 0.7948, 0.8782], ["O", 0.8292, 0.5112, 0.9117], ["Mg", 0.0669, 0.1742, 0.6977], ["Hf", 0.7122, 0.4916, 0.754], ["O", 0.718, 0.9059, 0.9029], ["O", 0.7356, 0.909, 0.8417], ["O", 0.0473, 0.1047, 0.8587], ["Hf", 0.345, 0.0391, 0.9301], ["O", 0.0344, 0.5334, 0.9615], ["O", 0.1364, 0.5534, 0.7864], ["Hf", 0.034, 0.6634, 0.8101], ["O", 0.9303, 0.7869, 0.9021], ["O", 0.3244, 0.1681, 0.9634], ["Hf", 0.3373, 0.326, 0.7601], ["O", 0.8731, 0.2376, 0.7901], ["O", 0.2225, 0.3703, 0.9081], ["O", 0.9722, 0.7787, 0.8422], ["Hf", 0.6259, 0.4392, 0.9304], ["O", 0.8199, 0.6624, 0.7234], ["Hf", 0.2328, 0.5371, 0.9314], ["O", 0.6707, 0.8407, 0.6672], ["Mg", 0.55, 0.8862, 0.9323], ["O", 0.0056, 0.0082, 0.7971], ["Mg", 0.1734, 0.1992, 0.9392], ["O", 0.6174, 0.1131, 0.8426], ["Hf", 0.5345, 0.456, 0.8225], ["O", 0.2958, 0.1131, 0.7575], ["O", 0.3559, 0.6846, 0.669], ["Mg", 0.2587, 0.51, 0.6967], ["O", 0.5141, 0.4917, 0.9618], ["O", 0.9988, 0.0184, 0.9603], ["Hf", 0.7834, 0.2614, 0.6961], ["O", 0.692, 0.6524, 0.8438], ["O", 0.9667, 0.4782, 0.6685], ["Hf", 0.2369, 0.2874, 0.8686], ["O", 0.1231, 0.5546, 0.7238], ["O", 0.8502, 0.4345, 0.7285], ["O", 0.3986, 0.499, 0.7915], ["O", 0.8472, 0.6823, 0.9613], ["O", 0.6377, 0.5958, 0.9004], ["Hf", 0.2506, 0.7269, 0.7519], ["Hf", 0.9887, 0.3849, 0.7552], ["Hf", 0.5871, 0.7288, 0.8748], ["O", 0.5046, 0.5105, 0.667], ["O", 0.2832, 0.318, 0.7158], ["O", 0.9174, 0.5118, 0.846], ["O", 0.3495, 0.68, 0.9642], ["O", 0.3892, 0.9058, 0.7286], ["O", 0.1708, 0.357, 0.9638], ["O", 0.8499, 0.4687, 0.7881], ["Hf", 0.8229, 0.6064, 0.8712], ["O", 0.981, 0.9981, 0.6679], ["Hf", 0.0183, 0.689, 0.9309], ["O", 0.4223, 0.7546, 0.7871], ["Hf", 0.5168, 0.8602, 0.6975], ["O", 0.136, 0.2935, 0.7724], ["O", 0.2044, 0.8342, 0.7862], ["Hf", 0.4788, 0.1533, 0.865], ["O", 0.4584, 0.7876, 0.8467], ["O", 0.3945, 0.6691, 0.7288], ["O", 0.1331, 0.6113, 0.9054], ["O", 0.8316, 0.1611, 0.6649], ["Hf", 0.8249, 0.8128, 0.8102], ["Hf", 0.9883, 0.6405, 0.6985], ["O", 0.5034, 0.9903, 0.6664], ["O", 0.1607, 0.3433, 0.6676], ["Hf", 0.0151, 0.1938, 0.8119], ["Mg", 0.8429, 0.0577, 0.8718], ["O", 0.4136, 0.7029, 0.9049], ["O", 0.191, 0.8605, 0.9077], ["O", 0.643, 0.09, 0.7195], ["O", 0.228, 0.12, 0.9031], ["O", 0.675, 0.3426, 0.964], ["O", 0.672, 0.8483, 0.9625], ["O", 0.3788, 0.2583, 0.8441], ["O", 0.5272, 0.504, 0.7377], ["O", 0.9372, 0.7493, 0.7825], ["Hf", 0.0913, 0.9295, 0.7598], ["Hf", 0.791, 0.3154, 0.826], ["O", 0.4851, 0.0007, 0.9617], ["O", 0.1327, 0.7922, 0.6691], ["O", 0.5075, 0.2481, 0.9088], ["O", 0.1701, 0.3709, 0.8336], ["Mg", 0.8234, 0.8446, 0.9344], ["Hf", 0.3025, 0.5862, 0.8208], ["O", 0.6539, 0.3289, 0.6686], ["O", 0.4684, 0.9882, 0.9009], ["O", 0.571, 0.2994, 0.7273]]}, "structure_after_r2scan": {"lattice_angstrom": [[9.228, 5.328, 0.0], [-9.228, 5.328, 0.0], [0.0, 0.0, 43.552]], "sites_fractional": [["Si", 0.9934, 0.4918, 0.6297], ["Si", 0.1587, 0.823, 0.6316], ["Si", 0.9952, 0.9971, 0.6296], ["Si", 0.1634, 0.332, 0.6299], ["Si", 0.3353, 0.6674, 0.6302], ["Si", 0.33, 0.163, 0.6297], ["Si", 0.4987, 0.4999, 0.6287], ["Si", 0.6659, 0.8332, 0.6285], ["Si", 0.498, 0.9959, 0.6294], ["Si", 0.6625, 0.3301, 0.6292], ["Si", 0.8334, 0.6665, 0.6288], ["Si", 0.8304, 0.1626, 0.6271], ["C", 0.1641, 0.6608, 0.6162], ["C", 0.3282, 0.994, 0.6167], ["C", 0.1637, 0.1643, 0.6158], ["C", 0.3318, 0.4993, 0.6154], ["C", 0.4991, 0.8313, 0.6144], ["C", 0.4972, 0.3312, 0.6149], ["C", 0.6662, 0.6658, 0.615], ["C", 0.8312, 0.9971, 0.6138], ["C", 0.663, 0.1647, 0.6145], ["C", 0.8301, 0.4978, 0.6152], ["C", 0.9992, 0.8325, 0.6151], ["C", 0.9976, 0.3304, 0.6143], ["Si", 0.1663, 0.6654, 0.5722], ["Si", 0.3318, 0.9984, 0.5724], ["Si", 0.1659, 0.1661, 0.572], ["Si", 0.3328, 0.5, 0.5718], ["Si", 0.4998, 0.8328, 0.5714], ["Si", 0.4995, 0.3329, 0.5716], ["Si", 0.6667, 0.6666, 0.5715], ["Si", 0.833, 0.9993, 0.5711], ["Si", 0.6657, 0.1664, 0.5714], ["Si", 0.8327, 0.4995, 0.5716], ["Si", 0.0004, 0.8335, 0.5718], ["Si", 1.0, 0.3333, 0.5714], ["C", 0.1667, 0.5, 0.5571], ["C", 0.3333, 0.8333, 0.5571], ["C", 0.1667, 1.0, 0.5571], ["C", 0.3333, 0.3333, 0.5571], ["C", 0.5, 0.6667, 0.5571], ["C", 0.5, 0.1667, 0.5571], ["C", 0.6667, 0.5, 0.5571], ["C", 0.8333, 0.8333, 0.5571], ["C", 0.6667, 1.0, 0.5571], ["C", 0.8333, 0.3333, 0.5571], ["C", 0.0, 0.6667, 0.5571], ["C", 0.0, 0.1667, 0.5571], ["Si", 0.1667, 0.5, 0.5136], ["Si", 0.3333, 0.8333, 0.5136], ["Si", 0.1667, 1.0, 0.5136], ["Si", 0.3333, 0.3333, 0.5136], ["Si", 0.5, 0.6667, 0.5136], ["Si", 0.5, 0.1667, 0.5136], ["Si", 0.6667, 0.5, 0.5136], ["Si", 0.8333, 0.8333, 0.5136], ["Si", 0.6667, 1.0, 0.5136], ["Si", 0.8333, 0.3333, 0.5136], ["Si", 0.0, 0.6667, 0.5136], ["Si", 0.0, 0.1667, 0.5136], ["C", 0.1667, 0.6667, 0.4991], ["C", 0.3333, 0.0, 0.4991], ["C", 0.1667, 0.1667, 0.4991], ["C", 0.3333, 0.5, 0.4991], ["C", 0.5, 0.8333, 0.4991], ["C", 0.5, 0.3333, 0.4991], ["C", 0.6667, 0.6667, 0.4991], ["C", 0.8333, 0.0, 0.4991], ["C", 0.6667, 0.1667, 0.4991], ["C", 0.8333, 0.5, 0.4991], ["C", 0.0, 0.8333, 0.4991], ["C", 0.0, 0.3333, 0.4991], ["Si", 0.1667, 0.6667, 0.4558], ["Si", 0.3333, 0.0, 0.4558], ["Si", 0.1667, 0.1667, 0.4558], ["Si", 0.3333, 0.5, 0.4558], ["Si", 0.5, 0.8333, 0.4558], ["Si", 0.5, 0.3333, 0.4558], ["Si", 0.6667, 0.6667, 0.4558], ["Si", 0.8333, 0.0, 0.4558], ["Si", 0.6667, 0.1667, 0.4558], ["Si", 0.8333, 0.5, 0.4558], ["Si", 0.0, 0.8333, 0.4558], ["Si", 0.0, 0.3333, 0.4558], ["C", 1.0, 0.5, 0.4415], ["C", 0.1667, 0.8333, 0.4415], ["C", 0.0, 0.0, 0.4415], ["C", 0.1667, 0.3333, 0.4415], ["C", 0.3333, 0.6667, 0.4415], ["C", 0.3333, 0.1667, 0.4415], ["C", 0.5, 0.5, 0.4415], ["C", 0.6667, 0.8333, 0.4415], ["C", 0.5, 1.0, 0.4415], ["C", 0.6667, 0.3333, 0.4415], ["C", 0.8333, 0.6667, 0.4415], ["C", 0.8333, 0.1667, 0.4415], ["Si", 1.0, 0.5, 0.398], ["Si", 0.1667, 0.8333, 0.398], ["Si", 0.0, 0.0, 0.398], ["Si", 0.1667, 0.3333, 0.398], ["Si", 0.3333, 0.6667, 0.398], ["Si", 0.3333, 0.1667, 0.398], ["Si", 0.5, 0.5, 0.398], ["Si", 0.6667, 0.8333, 0.398], ["Si", 0.5, 1.0, 0.398], ["Si", 0.6667, 0.3333, 0.398], ["Si", 0.8333, 0.6667, 0.398], ["Si", 0.8333, 0.1667, 0.398], ["C", 0.1667, 0.6667, 0.3835], ["C", 0.3333, 0.0, 0.3835], ["C", 0.1667, 0.1667, 0.3835], ["C", 0.3333, 0.5, 0.3835], ["C", 0.5, 0.8333, 0.3835], ["C", 0.5, 0.3333, 0.3835], ["C", 0.6667, 0.6667, 0.3835], ["C", 0.8333, 0.0, 0.3835], ["C", 0.6667, 0.1667, 0.3835], ["C", 0.8333, 0.5, 0.3835], ["C", 0.0, 0.8333, 0.3835], ["C", 0.0, 0.3333, 0.3835], ["H", 0.1667, 0.6667, 0.3589], ["H", 0.3333, 0.0, 0.3589], ["H", 0.1667, 0.1667, 0.3589], ["H", 0.3333, 0.5, 0.3589], ["H", 0.5, 0.8333, 0.3589], ["H", 0.5, 0.3333, 0.3589], ["H", 0.6667, 0.6667, 0.3589], ["H", 0.8333, 0.0, 0.3589], ["H", 0.6667, 0.1667, 0.3589], ["H", 0.8333, 0.5, 0.3589], ["H", 0.0, 0.8333, 0.3589], ["H", 0.0, 0.3333, 0.3589], ["Si", 0.0058, 0.5066, 0.9988], ["Si", 0.1683, 0.8364, 0.0], ["Si", 0.0022, 0.0034, 0.9975], ["Si", 0.1704, 0.3374, 0.0005], ["Si", 0.3376, 0.6693, 0.0003], ["Si", 0.3345, 0.1679, 0.0002], ["Si", 0.5036, 0.4981, 0.9982], ["Si", 0.6654, 0.8329, 0.9991], ["Si", 0.4964, 0.9976, 0.9989], ["Si", 0.67, 0.3357, 0.0005], ["Si", 0.8361, 0.6693, 0.9989], ["Si", 0.8342, 0.1673, 0.0077], ["C", 0.1702, 0.6698, 0.0144], ["C", 0.3344, 0.0018, 0.0145], ["C", 0.167, 0.1686, 0.0138], ["C", 0.3375, 0.5019, 0.0141], ["C", 0.5021, 0.8359, 0.0144], ["C", 0.5018, 0.333, 0.0146], ["C", 0.6683, 0.6673, 0.0134], ["C", 0.8349, 0.0002, 0.0139], ["C", 0.6657, 0.1654, 0.014], ["C", 0.8376, 0.5032, 0.0138], ["C", 0.001, 0.8368, 0.0136], ["C", 0.0015, 0.3367, 0.014], ["Si", 0.167, 0.6675, 0.0576], ["Si", 0.3333, 0.9998, 0.0577], ["Si", 0.1669, 0.1666, 0.0574], ["Si", 0.335, 0.5002, 0.0574], ["Si", 0.4998, 0.8334, 0.0576], ["Si", 0.5001, 0.3337, 0.0576], ["Si", 0.6664, 0.6661, 0.057], ["Si", 0.8337, 0.9992, 0.0582], ["Si", 0.6655, 0.1658, 0.0584], ["Si", 0.8345, 0.5015, 0.0573], ["Si", 0.0002, 0.8341, 0.0572], ["Si", 0.0005, 0.3346, 0.0584], ["C", 0.1667, 0.5, 0.0721], ["C", 0.3333, 0.8333, 0.0721], ["C", 0.1667, 1.0, 0.0721], ["C", 0.3333, 0.3333, 0.0721], ["C", 0.5, 0.6667, 0.0721], ["C", 0.5, 0.1667, 0.0721], ["C", 0.6667, 0.5, 0.0721], ["C", 0.8333, 0.8333, 0.0721], ["C", 0.6667, 1.0, 0.0721], ["C", 0.8333, 0.3333, 0.0721], ["C", 0.0, 0.6667, 0.0721], ["C", 0.0, 0.1667, 0.0721], ["Si", 0.1667, 0.5, 0.1156], ["Si", 0.3333, 0.8333, 0.1156], ["Si", 0.1667, 1.0, 0.1156], ["Si", 0.3333, 0.3333, 0.1156], ["Si", 0.5, 0.6667, 0.1156], ["Si", 0.5, 0.1667, 0.1156], ["Si", 0.6667, 0.5, 0.1156], ["Si", 0.8333, 0.8333, 0.1156], ["Si", 0.6667, 1.0, 0.1156], ["Si", 0.8333, 0.3333, 0.1156], ["Si", 0.0, 0.6667, 0.1156], ["Si", 0.0, 0.1667, 0.1156], ["C", 0.1667, 0.6667, 0.1301], ["C", 0.3333, 0.0, 0.1301], ["C", 0.1667, 0.1667, 0.1301], ["C", 0.3333, 0.5, 0.1301], ["C", 0.5, 0.8333, 0.1301], ["C", 0.5, 0.3333, 0.1301], ["C", 0.6667, 0.6667, 0.1301], ["C", 0.8333, 0.0, 0.1301], ["C", 0.6667, 0.1667, 0.1301], ["C", 0.8333, 0.5, 0.1301], ["C", 0.0, 0.8333, 0.1301], ["C", 0.0, 0.3333, 0.1301], ["Si", 0.1667, 0.6667, 0.1735], ["Si", 0.3333, 0.0, 0.1735], ["Si", 0.1667, 0.1667, 0.1735], ["Si", 0.3333, 0.5, 0.1735], ["Si", 0.5, 0.8333, 0.1735], ["Si", 0.5, 0.3333, 0.1735], ["Si", 0.6667, 0.6667, 0.1735], ["Si", 0.8333, 0.0, 0.1735], ["Si", 0.6667, 0.1667, 0.1735], ["Si", 0.8333, 0.5, 0.1735], ["Si", 0.0, 0.8333, 0.1735], ["Si", 0.0, 0.3333, 0.1735], ["C", 1.0, 0.5, 0.1878], ["C", 0.1667, 0.8333, 0.1878], ["C", 0.0, 0.0, 0.1878], ["C", 0.1667, 0.3333, 0.1878], ["C", 0.3333, 0.6667, 0.1878], ["C", 0.3333, 0.1667, 0.1878], ["C", 0.5, 0.5, 0.1878], ["C", 0.6667, 0.8333, 0.1878], ["C", 0.5, 1.0, 0.1878], ["C", 0.6667, 0.3333, 0.1878], ["C", 0.8333, 0.6667, 0.1878], ["C", 0.8333, 0.1667, 0.1878], ["Si", 1.0, 0.5, 0.2313], ["Si", 0.1667, 0.8333, 0.2313], ["Si", 0.0, 0.0, 0.2313], ["Si", 0.1667, 0.3333, 0.2313], ["Si", 0.3333, 0.6667, 0.2313], ["Si", 0.3333, 0.1667, 0.2313], ["Si", 0.5, 0.5, 0.2313], ["Si", 0.6667, 0.8333, 0.2313], ["Si", 0.5, 1.0, 0.2313], ["Si", 0.6667, 0.3333, 0.2313], ["Si", 0.8333, 0.6667, 0.2313], ["Si", 0.8333, 0.1667, 0.2313], ["C", 0.1667, 0.6667, 0.2457], ["C", 0.3333, 0.0, 0.2457], ["C", 0.1667, 0.1667, 0.2457], ["C", 0.3333, 0.5, 0.2457], ["C", 0.5, 0.8333, 0.2457], ["C", 0.5, 0.3333, 0.2457], ["C", 0.6667, 0.6667, 0.2457], ["C", 0.8333, 0.0, 0.2457], ["C", 0.6667, 0.1667, 0.2457], ["C", 0.8333, 0.5, 0.2457], ["C", 0.0, 0.8333, 0.2457], ["C", 0.0, 0.3333, 0.2457], ["H", 0.1667, 0.6667, 0.2703], ["H", 0.3333, 0.0, 0.2703], ["H", 0.1667, 0.1667, 0.2703], ["H", 0.3333, 0.5, 0.2703], ["H", 0.5, 0.8333, 0.2703], ["H", 0.5, 0.3333, 0.2703], ["H", 0.6667, 0.6667, 0.2703], ["H", 0.8333, 0.0, 0.2703], ["H", 0.6667, 0.1667, 0.2703], ["H", 0.8333, 0.5, 0.2703], ["H", 0.0, 0.8333, 0.2703], ["H", 0.0, 0.3333, 0.2703], ["O", 0.1836, 0.6494, 0.841], ["O", 0.6406, 0.3567, 0.8479], ["O", 0.9453, 0.2376, 0.719], ["Hf", 0.8267, 0.8236, 0.6974], ["O", 0.2932, 0.9471, 0.8545], ["O", 0.8427, 0.6754, 0.6669], ["O", 0.9886, 0.9571, 0.726], ["O", 0.1682, 0.8408, 0.9623], ["O", 0.6668, 0.5996, 0.7866], ["O", 0.6634, 0.8108, 0.7235], ["Mg", 0.0957, 0.925, 0.8729], ["Hf", 0.5467, 0.6725, 0.7583], ["O", 0.1034, 0.7647, 0.7317], ["O", 0.521, 0.3195, 0.7835], ["Hf", 0.579, 0.9139, 0.8122], ["O", 0.4108, 0.5035, 0.8521], ["Hf", 0.488, 0.0862, 0.748], ["Hf", 0.4715, 0.3391, 0.6926], ["O", 0.3392, 0.1738, 0.6673], ["O", 0.6928, 0.8525, 0.7846], ["O", 0.8857, 0.2044, 0.8463], ["O", 0.5662, 0.0574, 0.7849], ["Hf", 0.2919, 0.7748, 0.8777], ["O", 0.8224, 0.4936, 0.9118], ["Mg", 0.0685, 0.1654, 0.6971], ["Hf", 0.7125, 0.4775, 0.7536], ["O", 0.7101, 0.8836, 0.9023], ["O", 0.7302, 0.8873, 0.8411], ["O", 0.0417, 0.0827, 0.8574], ["Hf", 0.3373, 0.0206, 0.9304], ["O", 0.03, 0.5218, 0.9613], ["O", 0.1316, 0.5335, 0.7857], ["Hf", 0.0268, 0.6405, 0.8098], ["O", 0.922, 0.7678, 0.9011], ["O", 0.3228, 0.1598, 0.9625], ["Hf", 0.3306, 0.3041, 0.7594], ["O", 0.8689, 0.2183, 0.7892], ["O", 0.2131, 0.3551, 0.9069], ["O", 0.9643, 0.755, 0.8415], ["Hf", 0.6182, 0.4205, 0.9304], ["O", 0.8133, 0.6448, 0.7221], ["Hf", 0.2251, 0.5212, 0.9313], ["O", 0.67, 0.8353, 0.6667], ["Mg", 0.5395, 0.8647, 0.9327], ["O", 0.9983, 0.9842, 0.7961], ["Mg", 0.1709, 0.1878, 0.9387], ["O", 0.608, 0.0914, 0.8423], ["Hf", 0.5263, 0.4333, 0.8218], ["O", 0.2909, 0.092, 0.7561], ["O", 0.3544, 0.6786, 0.6683], ["Mg", 0.2579, 0.5017, 0.6956], ["O", 0.5112, 0.4836, 0.961], ["O", 0.9965, 0.0105, 0.9598], ["Hf", 0.7731, 0.2481, 0.6963], ["O", 0.6847, 0.6299, 0.843], ["O", 0.968, 0.4742, 0.6675], ["Hf", 0.229, 0.2672, 0.8681], ["O", 0.1219, 0.5367, 0.7234], ["O", 0.8502, 0.4218, 0.7281], ["O", 0.3915, 0.4791, 0.7903], ["O", 0.8457, 0.6746, 0.9609], ["O", 0.6269, 0.5685, 0.8988], ["Hf", 0.2471, 0.7091, 0.7516], ["Hf", 0.9853, 0.3655, 0.7542], ["Hf", 0.5798, 0.707, 0.8746], ["O", 0.5028, 0.5011, 0.6667], ["O", 0.2804, 0.3016, 0.7154], ["O", 0.9084, 0.4874, 0.8455], ["O", 0.3468, 0.6719, 0.9629], ["O", 0.3853, 0.8912, 0.7288], ["O", 0.1667, 0.3454, 0.9632], ["O", 0.8423, 0.4462, 0.7876], ["Hf", 0.8144, 0.5823, 0.8707], ["O", 0.9781, 0.9911, 0.6674], ["Hf", 0.0119, 0.6746, 0.9309], ["O", 0.4172, 0.7354, 0.7868], ["Hf", 0.5155, 0.8507, 0.6973], ["O", 0.1286, 0.2688, 0.7713], ["O", 0.1969, 0.8126, 0.7863], ["Hf", 0.4711, 0.1331, 0.8648], ["O", 0.4524, 0.7663, 0.8463], ["O", 0.3917, 0.6534, 0.7281], ["O", 0.1251, 0.5942, 0.905], ["O", 0.8269, 0.1582, 0.6641], ["Hf", 0.8179, 0.7893, 0.8096], ["Hf", 0.9864, 0.6315, 0.6972], ["O", 0.5046, 0.9842, 0.6664], ["O", 0.1598, 0.336, 0.667], ["Hf", 0.0074, 0.1704, 0.8108], ["Mg", 0.8379, 0.0355, 0.8714], ["O", 0.4058, 0.6815, 0.9041], ["O", 0.1833, 0.843, 0.9068], ["O", 0.639, 0.0724, 0.7191], ["O", 0.2234, 0.1035, 0.9024], ["O", 0.6738, 0.3313, 0.9639], ["O", 0.671, 0.8411, 0.9622], ["O", 0.3694, 0.2356, 0.8432], ["O", 0.5237, 0.4845, 0.7365], ["O", 0.9282, 0.7236, 0.7813], ["Hf", 0.0869, 0.9097, 0.7599], ["Hf", 0.7828, 0.291, 0.8252], ["O", 0.4835, 0.992, 0.9613], ["O", 0.1297, 0.7865, 0.6685], ["O", 0.5031, 0.231, 0.9085], ["O", 0.1644, 0.3469, 0.832], ["Mg", 0.8215, 0.8342, 0.9348], ["Hf", 0.2957, 0.5645, 0.8202], ["O", 0.6539, 0.324, 0.6677], ["O", 0.4586, 0.968, 0.9007], ["O", 0.5747, 0.2824, 0.7262]]}, "definitions": "The barrier for holes is the channel's valence edge less the insulator's, and that for electrons is the insulator's conduction edge less the channel's. By our own rule, the glass's valence edge passes over one filled level for every 20 anions, which in oxides usually puts it 0.2 to 0.7 eV under the highest, and with nitrogen can put it further. Its conduction edge passes over up to as many empty levels that are spread over fewer than ten atoms.", "run_times": ["r²SCAN and HSE06 on the channel's crystal (8 atoms): 8 s on 16 vCPUs (Intel Xeon).", "melt, quench and vibrations of the glass with PET-MAD, 6 runs (98 atoms): 1,162 to 2,651 s each on 4 vCPUs (AMD EPYC, Intel Xeon).", "r²SCAN relaxation of the glass in the DFT code, 6 runs (98 atoms): 187 to 298 s each on 16 vCPUs (AMD EPYC).", "levels of the glass in the DFT code, once with HSE06 and twice with dielectric-dependent PBE0, 6 runs (98 atoms): 358 to 426 s each on 16 vCPUs (AMD EPYC).", "melt and quench of the insulator on the channel with PET-MAD, 10 runs (278 atoms): 808 to 1,559 s each on 16 vCPUs (AMD EPYC, Intel Xeon).", "r²SCAN relaxation of the stack in the DFT code, 10 runs (374 atoms): 238 to 761 s each on 16 vCPUs (AMD EPYC, Intel Xeon)."]}